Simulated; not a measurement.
{"formula": "SrAl4O7", "space_group": "C2/c", "property": "Seebeck coefficient against doping and temperature", "of": {"carriers": "electrons"}, "method": {"name": "Boltzmann equation at a constant relaxation time, on r²SCAN's bands with spin–orbit coupling", "program": "The DFT code and BoltzTraP2 26.3.1", "known_error": "In our only tests with gaps over 1 eV in r²SCAN, on three oxides and TiCoSb, whose gaps reach 2.2 eV, it fell short of all 14 measured coefficients, typically by a third."}, "notes": ["BoltzTraP2 interpolated the bands from 191 k-points that symmetry leaves distinct, and misses further points near the edges by about 1 meV.", "Each mass is that of one parabolic band with as many electrons and the same conductivity or Seebeck coefficient.", "The values without an axis are for grains of all orientations side by side. In so low a symmetry the axes are the conductivity's principal ones, which are found anew at each doping and temperature.", "While one sign of carrier conducts, the coefficient depends on how the relaxation time changes with energy, and not on its length. The second set of values has scattering in proportion to the density of states, which in doped crystals missed measurements by more, nearly always falling short, and sometimes had the wrong sign.", "The highest power factor is sought among the dopings of 10¹⁷ to 10²¹ per cm³ that give the coefficient the carriers' own sign, and leave the Fermi level within 0.5 eV of the gap.", "Doping only moves the Fermi level in the static crystal's bands, which is crude at 10²¹ per cm³. Phonon drag and polarons are left out, and whether the crystal can be so doped or so heated isn't calculated.", "The remaining notes are on the crystal's structure and ground state.", "The gap in r²SCAN is typically 20 to 30% too narrow, by our tests."], "caution": "Some of these results are doubtful; see the notes after them.", "values": {"net_doping_per_cm3": [1e+18, 1e+19, 1e+20, 1e+21], "seebeck_coefficient_microvolt_per_K": {"300 K": [-386, -197, -61, null], "600 K": [-477, -282, -112, null], "900 K": [-530, -334, -152, null]}, "seebeck_coefficient_with_scattering_by_density_of_states_microvolt_per_K": {"300 K": [-338, -156, -39, null], "600 K": [-428, -236, -78, null], "900 K": [-481, -285, -111, null]}, "seebeck_coefficient_by_axis_microvolt_per_K": {"best conducting": {"300 K": [-387, -198, -61, null], "600 K": [-477, -282, -113, null], "900 K": [-531, -334, -153, null]}, "second": {"300 K": [-387, -198, -61, null], "600 K": [-477, -282, -112, null], "900 K": [-530, -334, -153, null]}, "third": {"300 K": [-386, -197, -60, null], "600 K": [-476, -281, -111, null], "900 K": [-529, -333, -151, null]}}, "conductivity_over_relaxation_time_1e18_per_ohm_m_s": {"300 K": [0.064, 0.63, 6.1, null], "600 K": [0.062, 0.62, 6.0, null], "900 K": [0.061, 0.61, 5.9, null]}, "conductivity_over_relaxation_time_by_axis_1e18_per_ohm_m_s": {"best conducting": {"300 K": [0.067, 0.66, 6.4, null], "600 K": [0.065, 0.65, 6.3, null], "900 K": [0.064, 0.64, 6.2, null]}, "second": {"300 K": [0.063, 0.62, 6.0, null], "600 K": [0.061, 0.61, 5.9, null], "900 K": [0.06, 0.59, 5.8, null]}, "third": {"300 K": [0.062, 0.62, 5.9, null], "600 K": [0.06, 0.6, 5.8, null], "900 K": [0.059, 0.59, 5.7, null]}}, "fermi_level_above_the_conduction_band_bottom_eV": {"300 K": [-0.05, 0.02, 0.17, null], "600 K": [-0.16, -0.03, 0.16, null], "900 K": [-0.28, -0.1, 0.14, null]}, "conductivity_mass_in_electron_masses": {"300 K": [0.44, 0.44, 0.46, null], "600 K": [0.45, 0.45, 0.47, null], "900 K": [0.46, 0.47, 0.48, null]}, "seebeck_mass_in_electron_masses": {"300 K": [0.43, 0.44, 0.44, null], "600 K": [0.44, 0.44, 0.45, null], "900 K": [0.44, 0.44, 0.45, null]}, "highest_power_factor_over_relaxation_time_1e10_W_per_m_K2_s": {"300 K": 2.7, "600 K": 7.7, "900 K": 14}, "doping_at_that_power_factor_per_cm3": {"300 K": 3e+19, "600 K": 7e+19, "900 K": 1e+20}, "seebeck_coefficient_at_that_power_factor_microvolt_per_K": {"300 K": -129, "600 K": -131, "900 K": -134}, "gap_of_these_bands_eV": 4.48}, "structure": {"cell": {"a": 13.058, "b": 9.03, "c": 5.549, "beta": 106.17}, "sites": [["Sr", "4e", 0, 0.1894, 0.25], ["Al", "8f", 0.1214, 0.4402, 0.7654], ["Al", "8f", 0.1686, 0.0867, 0.7941], ["O", "4e", 0, 0.4749, 0.25], ["O", "8f", 0.119, 0.0377, 0.045], ["O", "8f", 0.1249, 0.259, 0.6704], ["O", "8f", 0.1903, 0.445, 0.097]], "relaxed_in": "r²SCAN", "starting_structure": "a measured one from the Crystallography Open Database"}, "ground_state": {"method": "r²SCAN", "program": "dft", "energy_above_hull_meV_per_atom": 12, "magnetic_order": "none"}, "notes_on_the_results": {"notes": ["The bands have a gap of 4.48 eV, against a gap of 4.48 eV without spin–orbit coupling.", "Within 0.3 eV of their bottom, the conduction bands have minima at Γ (one valley).", "A null Seebeck coefficient at one doping is where the Fermi level would lie over 0.5 eV beyond the gap, which wasn't calculated."]}, "run_times": {"this_property": ["r²SCAN+SOC single point with band energies, 3 runs (24 atoms, 32 k-points): from 73 s (bands at 36 k-points) to 3.3 min (bands at 145 k-points) on 16 vCPUs, summing to 6.0 min.", "BoltzTraP2, band interpolation and Boltzmann transport (24 atoms, 9 bands, 191 irreducible k-points): 4 s on 4 vCPUs (AMD EPYC).", "BoltzTraP2, band interpolation and search for valleys (24 atoms, 9 bands, 191 irreducible k-points): 2 s on 4 vCPUs (AMD EPYC).", "Together these used 96 vCPU-minutes."]}}